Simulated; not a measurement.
{"formula": "Ti2GaN", "space_group": "P6_3/mmc", "property": "the elastic constants, and the bulk, shear and Young's moduli, in a hybrid", "method": {"name": "small strains in a hybrid, starting from the crystal as relaxed in r²SCAN0", "program": "dft", "run_in": "r²SCAN0", "as_run": ["The DFT code strained the relaxed crystal in r²SCAN0. Its stresses are corrected for a coarse k-mesh by runs of r²SCAN. r²SCAN has next to no gap there, so a second coarse mesh checks that correction. With unscreened exchange a metal's shear constants may be further off."], "in_general": "The crystal is strained slightly along each independent direction, in the hybrid that relaxed it and its own magnetic order. Each cell's atoms are relaxed on a coarse k-mesh, and r²SCAN's change of stress on a fine one corrects for that, except in a magnetic or correlated insulator, or where a strain nearly closes r²SCAN's gap. The moduli are Hill's means at 0 K. The DFT code relaxes the crystal and each strained cell's atoms, and gives the stresses. Our own scripts combine them and fit the constants.", "caveats": ["Those differ slightly, which adds to the error of any difference between the runs, and can by itself fail a check."]}, "notes": ["The DFT code strained the relaxed crystal in r²SCAN0. Its stresses are corrected for a coarse k-mesh by runs of r²SCAN. r²SCAN has next to no gap there, so a second coarse mesh checks that correction. With unscreened exchange a metal's shear constants may be further off."], "structure": {"cell": {"a": 2.971, "c": 13.232}, "sites": [["Ti", "4f", "1/3", "2/3", 0.5866], ["Ga", "2c", "1/3", "2/3", 0.25], ["N", "2a", 0, 0, 0]], "relaxed_in": "r²SCAN0", "starting_structure": "a calculated one from the Materials Project"}, "values": {"bulk_modulus_in_GPa": 189, "shear_modulus_in_GPa": 134, "Young's_modulus_in_GPa": 325}, "notes_on_the_results": {"notes": ["Elastic constants in GPa (atoms relaxed under strains of about 2%, x along a and y in the plane of a and b): C₁₁ = 372, C₁₂ = 92.0, C₁₃ = 110, C₃₃ = 336, C₄₄ = 137.", "A polycrystal, by Hill's mean: bulk modulus 189 GPa, shear modulus 134 GPa, Young's modulus 325 GPa, Poisson's ratio 0.21.", "With 300 k-points on the coarse mesh in place of 162, the bulk and shear moduli are 189 and 126 GPa, and single strains' stiffnesses move by up to 19%.", "Held at r²SCAN0's lattice and not its own, and with its atoms relaxed, r²SCAN gives a bulk modulus of 187 GPa and a shear modulus of 127 GPa."], "on_the_method": {"caveats": ["With 300 k-points on the coarse mesh in place of 162, the bulk and shear moduli are 189 and 126 GPa, and single strains' stiffnesses move by up to 19%."]}}, "run_times": {"this_calculation": ["r²SCAN relaxation in a fixed cell for the elastic constants, 5 runs (8 atoms, 2,645 k-points): from 12 s (2 steps) to 2.0 min (5 steps) on 16 vCPUs, summing to 4.2 min.", "r²SCAN0 relaxation in a fixed cell for the elastic constants, 4 runs (8 atoms, 162 k-points): from 72 s (4 steps) to 5.2 min (5 steps) on 16 vCPUs, summing to 12 min.", "r²SCAN single point for the elastic constants, 8 runs (8 atoms): from 4 s (162 k-points) to 7 s (300 k-points) on 4 vCPUs (AMD EPYC), summing to 42 s.", "r²SCAN single point for the elastic constants, 2 runs (8 atoms, 2,645 k-points): 12 s each on 4 vCPUs (AMD EPYC).", "r²SCAN single point for the elastic constants, 2 runs (8 atoms, 2,645 k-points): 38 to 42 s each on 16 vCPUs (Intel Xeon).", "r²SCAN0 single point for the elastic constants, 4 runs (8 atoms, 300 k-points): 36 s to 3.1 min each on 16 vCPUs, summing to 6.3 min.", "Together these used 6.5 vCPU-hours."]}}